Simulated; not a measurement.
{"formula": "Cr2PtN", "space_group": "Pmmn", "property": "orbital make-up of the electronic states", "method": {"name": "r²SCAN, with Löwdin's projections of the states", "program": "our DFT code", "known_error": "In our tests on 61 crystals, our DFT code and VASP agreed within 0.05 eV on a centre and 1 point on a share nine times in ten, but another choice of orbitals often changes a share by 10 to 60% of itself, and typically moves a centre by 0.1 eV, or by 0.3 for an early metal's d and 0.7 for a metal's p."}, "notes": ["Our DFT code projects the states on free atoms' orbitals, made orthogonal by Löwdin's method, and our own script averages over energy, so counts and shares are approximate.", "A shell's centre is the mean energy of the middle 80% of its filled states, over all its element's atoms, and its marks are the means around their 10% and 90% points. Its count includes its share of the bonds, so a formally empty shell has one too.", "What a shell has below the lowest energy that is counted, as in the 2s bands of N, O and F, is left out, so its count can be short.", "Energies are from the Fermi level, and states are counted down to −12 eV. A shell may have gaps between its marks, so its centre is a mean and needn't be a level. Weight in a distant band can pull a mark far out, and the centre too.", "Densities of states are of both spins, and are converged to about 5%, except beside narrow peaks and in dips. Those at the Fermi level are averaged over about 0.1 eV, so beside a steep edge they take in its tail.", "The rest of the states lies in shells that aren't named, such as most elements' outer s, or in no orbital, as between the atoms. Most metals' empty p shells aren't projected on, so their neighbours' counts and shares take in part of that weight.", "These states are calculated without spin–orbit coupling, which would split Pt 5d.", "The remaining notes are on the crystal's structure and ground state.", "r²SCAN can give a metal moments that are too large, or that the real one lacks, and can choose the wrong order."], "structure": {"origin_choice": 2, "cell": {"a": 2.827, "b": 4.028, "c": 8.235}, "sites": [["Cr", "2a", 0.25, 0.25, 0.0939], ["Cr", "2a", 0.25, 0.25, 0.7465], ["Pt", "2a", 0.25, 0.25, 0.4105], ["N", "2b", 0.25, 0.75, 0.0809]], "relaxed_in": "r²SCAN", "starting_structure": "a calculated one from the Alexandria database"}, "values": {"filled_shells": {"Cr 3d": {"electrons_per_atom": 4.7, "centre_eV": -2.71, "lower_mark_eV": -6.2, "upper_mark_eV": -0.7}, "Pt 5d": {"electrons_per_atom": 9.0, "centre_eV": -3.4, "lower_mark_eV": -5.4, "upper_mark_eV": -1.0}, "N 2p": {"electrons_per_atom": 4.2, "centre_eV": -5.83, "lower_mark_eV": -7.6, "upper_mark_eV": -2.6}}, "states_at_the_fermi_level_per_eV_per_atom": 0.37, "mean_states_per_eV_per_atom_in_ranges_from_the_fermi_level": {"−1.5 to 0 eV": 0.83, "−0.3 to 0 eV": 0.42, "0 to 0.3 eV": 0.39, "0 to 1.5 eV": 0.59}, "shares_at_the_fermi_level_percent": {"Cr 3d": 57, "Pt 5d": 27, "N 2p": 5, "the rest": 11}, "states_at_the_fermi_level_per_eV_per_atom_of_its_element": {"Cr 3d": 0.43, "Pt 5d": 0.39, "N 2p": 0.073}}, "ground_state": {"method": "r²SCAN", "program": "our DFT code", "energy_above_hull_meV_per_atom": 174, "magnetic_order": "antiferromagnetic"}, "notes_on_the_results": {"notes": ["Within 1.5 eV of the Fermi level the density of states, per eV and atom and averaged over about 0.1 eV, is highest (1.28) at −0.95 eV. Within 1.5 eV of the Fermi level it is lowest (0.37) at the Fermi level.", "The remaining notes are on the crystal's structure and ground state.", "The crystal's relaxation began in space group P2_1/m with 8 atoms in the primitive cell, and ended within 0.03 Å of the higher symmetry of space group Pmmn."]}, "run_times": {"this_property": ["Our DFT code, r²SCAN single point with density of states (16 atoms, 351 k-points, 1,472-point k-mesh for the density of states, spin-polarised): 2.5 min on 16 vCPUs (AMD EPYC)."]}}